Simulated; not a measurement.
{"formula": "Cs2SeO4", "space_group": "Pnma", "property": "band gap under pressure", "method": {"name": "r²SCAN, from cells of slightly less and more volume with the shape and atoms relaxed, at 0 K", "program": "dft", "known_error": "In our tests of r²SCAN on nine mostly stiff crystals without moments, the gap's dE/d ln V was on average 1.0 eV from the measured one and its dE/dP 7 meV per GPa, though a soft crystal's error per GPa can be many times that."}, "notes": ["The remaining notes are on the crystal's structure and ground state.", "The gap in r²SCAN is typically 20 to 30% too narrow, by our tests."], "caution": "The crystal's structure or ground state is in some doubt; see the notes after the results.", "structure": {"cell": {"a": 8.415, "b": 6.436, "c": 11.296}, "sites": [["Cs", "4c", 0.0114, 0.25, 0.2028], ["Cs", "4c", 0.3264, 0.25, 0.9094], ["Se", "4c", 0.2649, 0.25, 0.5808], ["O", "4c", 0.2011, 0.25, 0.4422], ["O", "4c", 0.4605, 0.25, 0.5858], ["O", "8d", 0.1955, 0.0405, 0.6477]], "relaxed_in": "r²SCAN", "starting_structure": "a measured one from the Crystallography Open Database"}, "values": {"gap_slope_with_pressure_meV_per_GPa": 121, "gap_slope_with_log_volume_eV": -2.96, "least_direct_gap_slope_with_log_volume_eV": -3.14, "hydrostatic_bulk_modulus_GPa": 24.5}, "ground_state": {"method": "r²SCAN", "program": "dft", "energy_above_hull_meV_per_atom": 0, "band_gap_eV": 4.91, "magnetic_order": "none"}, "notes_on_the_results": {"notes": ["With 2% less and more volume (steps of 0.02 in ln V), and the shape and atoms relaxed, the pressure changes by +0.52 and −0.46 GPa, which is a bulk modulus of 24.5 GPa. Each 1% of volume changes a by 0.31%, b by 0.35% and c by 0.34%.", "The r²SCAN gap changes by +59 meV when squeezed and by −60 meV when stretched, so dE/d ln V is −2.96 eV and dE/dP is 120.7 meV per GPa.", "The least direct gap changes by +63 meV when squeezed and by −62 meV when stretched, so its dE/d ln V is −3.14 eV and its dE/dP is 127.8 meV per GPa.", "The remaining notes are on the crystal's structure and ground state.", "Learned potentials relaxed some other structures of this formula and put them higher, and DFT didn't calculate them, so one may still be lower."]}, "run_times": {"this_property": ["r²SCAN relaxation in a fixed cell, 8 runs (28 atoms, 72 k-points): from 14 s (2 steps) to 64 s (4 steps) on 16 vCPUs, summing to 4.7 min.", "r²SCAN single point with band energies, 3 runs (28 atoms, 18 k-points, bands at 34 k-points): 18 to 26 s each on 16 vCPUs, summing to 69 s.", "Together these used 93 vCPU-minutes."]}}